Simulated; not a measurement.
{"formula": "Ti2NbGa4", "space_group": "I4/mmm", "property": "optical response and colour of a metal", "method": {"name": "r²SCAN", "program": "our DFT code", "known_error": "In our tests on 21 metals, its reflectance near 633 nm missed the measured one by 4 percentage points in the median, but by 19 to 28 in copper, TiN and AuAl₂, and in an earlier test by 38 in VN."}, "notes": ["The spectrum is that of independent particles, without local fields or spin–orbit coupling. The free electrons' damping isn't calculated, but taken as 0.1 eV. The transitions between bands are smeared by 0.1 eV, and their lifetimes, which would smooth peaks and dips, are left out.", "A reflectance is a flat surface's at normal incidence, and the colour is that of its mirror reflection in daylight. They and ε are means over polarisations. The film is free-standing and has that mean ε, and the sunlight is AM1.5G. The sphere is far smaller than the wavelength, and a value for a range is a mean over photon energy. The dip is the lowest clear local minimum from 390 to 750 nm, and its place is only rough.", "The lowest plasmon is taken as the first energy at which ε₁ rises through zero with an ε₂ under 2, or under 5 if that zero is sharp. The strongest peak of energy loss can lie far higher. Over 8 eV ε₁ often grazes zero, so the plasmon can be many eV wide, and another zero could have counted. Its energy hasn't been tested against measurement."], "structure": {"cell": {"a": 6.413, "c": 5.388}, "sites": [["Ti", "4d", 0, 0.5, 0.25], ["Nb", "2a", 0, 0, 0], ["Ga", "8h", 0.3036, 0.3036, 0]], "relaxed_in": "r²SCAN", "starting_structure": "a calculated one from the Alexandria database"}, "values": {"unscreened_plasma_energy_of_free_electrons_eV": 3.05, "least_unscreened_plasma_energy_over_polarisations_eV": 2.58, "polarisation_of_plasmon_and_onset": "along c", "lowest_plasmon_eV": 16.64, "interband_onset_eV": null, "reflectance_percent": {"450 nm": 46, "550 nm": 50, "633 nm": 49, "650 nm": 49}, "permittivity_at_633_nm": {"ε1": 7.1, "ε2": 19}, "dip_in_reflectance": {"wavelength_nm": 420, "reflectance_percent": 42}, "interband_ε2": {"0.5 eV": 53, "0.75 eV": 29, "1 eV": 24, "1.25 eV": 22, "1.5 eV": 21, "2 eV": 19, "3 eV": 14, "5 eV": 13}, "colour_CIELAB": {"L*": 76, "a*": -5, "b*": 3, "C*": 6}, "sunlight_absorbed_by_an_opaque_piece_percent": 48, "daylight_through_a_10_nm_film_percent": 21, "width_of_hyperbolic_range_eV": 0.0, "absorption_of_a_small_sphere_in_water_um2_per_um3": {"400 to 700 nm": 12, "700 to 1350 nm": 5.0}, "mean_interband_ε2_from_800_to_2500_nm": 27}, "ground_state": {"method": "r²SCAN", "program": "our DFT code", "energy_above_hull_meV_per_atom": 51, "magnetic_order": "none"}, "repeats": [{"of": "a metal's optical spectrum", "report": ["Where the record gives no value, any figure that this repeat has for it isn't a value either.", "Optical spectrum by independent particles, in VASP with r²SCAN, on the structure that r²SCAN relaxed in our DFT code, without local fields or spin–orbit coupling. It takes from our DFT code what the highest bands add to ε₁. The free electrons' damping isn't calculated, but taken as 0.1 eV. VASP smears the transitions by 0.22 eV, against 0.1 in our DFT code, so more of the lowest ones' absorption can show at 0.5 eV.", "The free electrons' plasma energy is 3.12 eV (2.6 across c and 3.9 along c). The plasmon is given for light polarised along c, where the crystal conducts best. That polarisation's ε₁ first rises through zero at 0.87 eV, but with an ε₂ of 19 that is too damped to count as a plasmon. The lowest zero that is sharp, or has little loss, is the plasmon at 16.68 eV.", "The transitions between bands give a mean ε₂ of 50 at 0.5 eV, 24 at 1 eV, 19 at 2 eV, 14 at 3 eV and 13 at 5 eV. For light polarised along c, their ε₂ is already over 1 at 0.3 eV, the lowest energy that is looked at, so no onset is given. A clear window, in which it stays under 1 just above the plasmon, is looked for only where the plasmon lies under 5 eV.", "At 633 nm (1.96 eV) the mean ε is 7.6 + 20i, which carries no surface plasmon at this wavelength, so that the quality −ε₁/ε₂ counts as 0, and a flat surface reflects 49%, as a mean over polarisations. By axis it reflects 48% across c and 50% along c, a contrast of 2 points.", "It reflects 47% at 450 nm, 50% at 550 nm and 49% at 650 nm. In daylight that is a lightness L* of 76, with a* = −3 (red is positive and green negative) and b* = 3 (yellow is positive and blue negative), for a chroma of 4.", "An opaque piece absorbs 48% of sunlight (AM1.5G), and a free film 10 nm thick, with its ε averaged over directions, would pass 22% of daylight.", "A sphere of it in water, far smaller than the wavelength, has a cross-section for absorption, in μm² for each μm³, of 12 from 400 to 700 nm and 5.0 from 700 to 1350 nm, as means over photon energy. It has no strong, clear peak between 0.5 and 5 eV, but rises to 37 by 5 eV. The sphere's plasmon needs ε₁ near −3.5 and a small ε₂.", "From 800 to 2500 nm the transitions between bands give a mean ε₂ of 27. Within that range their ε₂ is 50 at 0.5 eV, 31 at 0.75 eV, 24 at 1 eV, 22 at 1.25 eV and 21 at 1.5 eV.", "From 4.40 eV to 5.15 eV, ε₁ is negative for one polarisation and positive for another, and that is the widest of several such stretches. But to count as hyperbolic it has to be larger in size than ε₂ in both, and no such range is 0.05 eV wide. Within that stretch it comes nearest at 4.72 eV, where ε is 1.6 + 13i across c and −1.6 + 14i along c.", "These values are from the mean of the spectra on several k-meshes, whose plasma energies are 3.1, 3.1 and 3.1 eV."]}], "notes_on_the_results": {"notes": ["The free electrons' plasma energy is 3.05 eV (2.6 across c and 3.8 along c). The plasmon is given for light polarised along c, where the crystal conducts best. That polarisation's ε₁ first rises through zero at 0.89 eV, but with an ε₂ of 18 that is too damped to count as a plasmon. The lowest zero that is sharp, or has little loss, is the plasmon at 16.64 eV.", "For light polarised along c, the ε₂ of the transitions between bands is already over 1 at 0.3 eV, the lowest energy that is looked at, so no onset is given. A clear window, in which it stays under 1 just above the plasmon, is looked for only where the plasmon lies under 5 eV.", "The absorption of a small sphere of it in water has no strong, clear peak between 0.5 and 5 eV, but rises to 37 μm² per μm³ by 5 eV. The sphere's plasmon needs ε₁ near −3.5 and a small ε₂.", "From 4.38 eV to 5.12 eV, ε₁ is negative for one polarisation and positive for another, and that is the widest of several such stretches. But to count as hyperbolic it has to be larger in size than ε₂ in both, and no such range is 0.05 eV wide. Within that stretch it comes nearest at 4.77 eV, where ε is 1.5 + 12i across c and −1.6 + 13i along c."]}, "run_times": {"this_property": ["Our DFT code, r²SCAN single point with independent-particle optics (7 atoms, 8×8×8 k-mesh, 95 bands, k·p interpolation between the k-points): 48 s on 4 vCPUs (AMD EPYC)."]}}